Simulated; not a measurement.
{"formula": "PdTe2", "space_group": "Pa-3", "property": "band gap", "method": {"name": "HSE06, without phonons or spin–orbit coupling, but for the values that name the coupling", "program": "dft", "known_error": "In our tests HSE06 closed several narrow gaps, of up to 0.3 eV, and an optical one of 0.75 eV. A zero can also be false where the real crystal has a lower symmetry."}, "notes": ["The calculation keeps the crystal's symmetry, so it could miss a gap that needs orbitals or charges to order, or atoms to pair."], "values": {"band_gap_eV": 0.0, "band_gap_with_spin_orbit_eV": 0.0}, "measured": ["Measured on PdTe2 (C6, P-3m1): band gap 0 eV (a metal, no gap).", "Measured on Te2Pd (P-3m1): band gap 0 eV (a metal, no gap)."], "structure": {"cell": {"a": 6.667}, "sites": [["Pd", "4a", 0, 0, 0], ["Te", "8c", 0.373, 0.373, 0.373]], "relaxed_in": "r²SCAN", "starting_structure": "a calculated one from the Alexandria database"}, "ground_state": {"method": "r²SCAN", "program": "dft", "energy_above_hull_meV_per_atom": 43, "band_gap_eV": 0.0, "band_gap_with_spin_orbit_eV": 0.0, "magnetic_order": "none"}, "notes_on_the_results": {"notes": ["When HSE06 is made self-consistent with spin–orbit coupling, any gap is still under 0.05 eV.", "The remaining notes are on the crystal's structure and ground state.", "The crystal lies 43 meV per atom above another structure of this formula, a measured one (COD 2004955) in space group P-3m1."]}, "run_times": {"this_property": ["HSE06 single point with band energies (12 atoms, 54 k-points, bands at 6 k-points): 57 s on 16 vCPUs (Intel Xeon).", "HSE06 single point (12 atoms, 54 k-points): 11 s on 16 vCPUs (AMD EPYC).", "HSE06+SOC single point with band energies (12 atoms, 54 k-points, bands at 3 k-points): 8.1 min on 16 vCPUs (Intel Xeon).", "Together these used 2.5 vCPU-hours."]}}